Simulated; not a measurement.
{"material": "Al on CdSe(0001)", "family": "semiconductors under one contact", "design": {"semiconductor": "CdSe", "face": "(0001)", "contact": "Al"}, "name": "Al on CdSe(0001)", "semiconductor": "CdSe", "semiconductor_face": "(0001)", "contact": "Al", "contact_structure": "fcc", "contact_space_group": "Fm-3m", "spin": "none, so any magnetic order is left out", "terminating_element": null, "segregated_element": null, "method": "Periodic cells of alternating semiconductor and contact, each with two interfaces and its own orientation of the contact, which takes the strain. The learned potential PET-MAD chose each cell's endings and arrangement. Our DFT code then relaxed all but the semiconductor's middle in r²SCAN (PAW, 480 eV). A barrier joins r²SCAN's Fermi level to the bulk's HSE06 band edges through the electrostatic potential in that middle, with spin–orbit coupling in the valence edge. It is the named face's, and the interface energy is the mean of that face's and the opposite one's. The interface energy is against the bulk semiconductor and the strained contact, whose strain energy is the learned potential's, at the chemical potentials given, which are in the middle of any range that is left free, and against the pure element for any added atoms. That with no reservoir has each cell at the potentials that favour it least, of those that the two crystals allow. A relaxation has settled once its forces are under 0.12 eV/Å and the next step promises under 0.03 eV, or once they are under 0.35 eV/Å and two steps have gained under 0.03 eV.", "check_against_measurements": {"summary": "The calculated electron barriers were compared with 84 published values, for cleanly laid metals and a few silicides on 16 semiconductors, and their difference between two semiconductors under one contact was 0.42 eV off (root mean square), or 0.38 eV without two partly finished cases. Diamond, SiC, GaN and ZnO were then set aside, as their barriers had been 0.6 to 1.2 eV off in separate checks of changing the contact, and on the other eleven it was 0.30 eV off, against 0.58 eV for predicting none, with barriers that were 0.16 eV too low on average, and nearly 0.4 eV on ZnS, ZnTe and CdTe. The difference between two contacts on one III–V crystal was worse than predicting none, and so was that between two nitrides or other such compounds on Si or Ge. On Ge, counting a later comparison, six of the seven contacts that were calculated under 0.35 eV measure 0.49 to 0.60. The ordered alloys, InAs, GaSb, AlSb, AlP, BP, BAs, BeTe, CdSe, the polar faces of CdS, compound contacts on any of these but Si and Ge, hole barriers, interface energies and the effect of changing the face are unchecked.", "properties": {"electron barrier": {"bar": "missed, with an error in a change of 0.42 eV, against a bar of 0.40 and 1.50 for predicting no change, once two partly finished cases are counted", "least_change_taken_as_resolved": "0.45 eV"}}, "failed": {"a barrier's change between two contacts on one III–V crystal": "an error in a change of 0.22 eV, against a bar of 0.40 and 0.17 for predicting no change", "a barrier's change between two nitrides or other such compounds on Si or Ge": "an error in a change of 0.36 eV, against a bar of 0.40 and 0.26 for predicting no change"}}, "notes": ["on this polar face the barrier is rough, as the potential's slope in the semiconductor's middle is followed in a straight line to the face", "every interface is clean and at 0 K; the search lets the outer 3 to 4 Å of each crystal mix, which for a reactive metal can take up most or all of the contact, as that may be only 11 Å thick", "the search is short and can miss the lowest arrangement, and the barriers have no image lowering or band bending", "the k-mesh is shifted to leave out the zone's centre, so states at a band's very edge aren't sampled; a negative barrier means that the Fermi level lies in the band, and its size is rough", "VASP supplied the band edges' small steps from the k-mesh to the true extrema, and the spin–orbit shift", "the search could add or remove outer atoms, so the element that meets the contact needn't be the one that usually ends this face"], "caution": "Some of these results are doubtful; see the notes after them.", "electron_barrier_eV": -0.38, "hole_barrier_eV": 1.79, "hse06_band_gap_eV": 1.41, "interface_energy_J_per_m2": 0.31, "interface_energy_with_no_reservoir_J_per_m2": 1.01, "values_are": "means over the cells", "cells_without_a_result": 0, "barrier_standard_error_eV": 0.1, "barrier_standard_error_is": "from the 0.14 eV by which such a contact's cells usually scatter", "chemical_potentials_against_the_elements_eV": {"Cd": -0.76, "Se": -0.76, "Al": 0.0}, "cells": [{"contact_face": "(111)", "contact_strains_percent": [0.8, 0.8], "area_angstrom2": 49.1, "formula": "Al39Cd21Se27", "electron_barrier_eV": -0.45, "hole_barrier_eV": 1.87, "interface_energy_J_per_m2": 0.17, "rough_electron_barrier_at_the_opposite_face_eV": 0.12, "k_mesh": [4, 4, 1], "largest_force_eV_per_angstrom": 0.074, "relaxation_settled": true, "thickest_mixed_layer_angstrom": 0.4, "contact_atoms": 39, "contact_atoms_over_3.6_angstrom_from_the_semiconductors": 29, "structure_from_the_learned_potential": {"lattice_angstrom": [[0.0, 7.528, 0.0], [-6.519, -3.764, 0.0], [-0.747, -1.68, 41.804]], "species": ["Al", "Al", "Al", "Al", "Al", "Al", "Al", "Al", "Al", "Al", "Al", "Al", "Al", "Se", "Se", "Al", "Se", "Se", "Se", "Cd", "Cd", "Cd", "Se", "Se", "Se", "Cd", "Cd", "Cd", "Se", "Se", "Se", "Cd", "Cd", "Cd", "Se", "Se", "Se", "Cd", "Cd", "Cd", "Se", "Se", "Se", "Cd", "Cd", "Cd", "Se", "Se", "Se", "Cd", "Cd", "Cd", "Se", "Se", "Se", "Cd", "Cd", "Cd", "Se", "Se", "Se", "Se", "Al", "Al", "Al", "Al", "Al", "Al", "Al", "Al", "Al", "Al", "Al", "Al", "Al", "Al", "Al", "Al", "Al", "Al", "Al", "Al", "Al", "Al", "Al", "Al", "Al"], "cartesian_positions_angstrom": [[-1.618, 1.353, -19.454], [-4.55, 1.943, -19.429], [-0.826, 6.191, -19.386], [-5.408, -2.892, -19.373], [-3.554, -0.762, -19.338], [-6.388, -0.248, -19.322], [-2.574, 4.046, -19.309], [-2.897, 1.936, -17.2], [-0.075, 7.407, -17.176], [-4.868, 0.073, -17.102], [-3.98, 4.326, -17.072], [-0.846, 4.813, -16.962], [-5.022, 2.249, -15.578], [-1.386, 1.065, -15.525], [-4.41, -1.574, -15.365], [-2.023, 6.25, -15.07], [-4.408, 2.478, -13.144], [-0.017, 2.56, -12.847], [-2.094, 6.248, -12.644], [-4.431, 0.018, -11.947], [-2.169, 3.636, -11.934], [-6.403, -3.636, -11.931], [-4.332, 0.021, -9.302], [-2.207, 3.76, -9.293], [-6.501, 3.763, -9.293], [-6.518, -1.244, -8.422], [-2.167, 6.279, -8.413], [-4.354, 2.507, -8.384], [-6.519, -1.255, -5.757], [-2.173, 6.273, -5.757], [-4.346, 2.509, -5.757], [-4.346, 0.0, -4.877], [0.0, 0.0, -4.877], [-2.173, 3.764, -4.877], [-4.346, 0.0, -2.212], [0.0, 0.0, -2.212], [-2.173, 3.764, -2.212], [-6.519, -1.255, -1.332], [-2.173, 6.273, -1.332], [-4.346, 2.509, -1.332], [-6.519, -1.255, 1.332], [-2.173, 6.273, 1.332], [-4.346, 2.509, 1.332], [-4.346, 0.0, 2.212], [0.0, 0.0, 2.212], [-2.173, 3.764, 2.212], [-4.346, 0.0, 4.877], [0.0, 0.0, 4.877], [-2.173, 3.764, 4.877], [-6.519, -1.255, 5.757], [-2.173, 6.273, 5.757], [-4.346, 2.509, 5.757], [-6.52, -1.202, 8.453], [-2.133, 6.241, 8.454], [-4.402, 2.482, 8.454], [-2.221, 3.731, 9.308], [-0.011, 7.576, 9.314], [-4.305, -0.024, 9.313], [-0.023, 5.024, 11.858], [-0.073, 1.179, 11.92], [-3.19, 3.15, 11.926], [-3.331, -0.536, 11.93], [-4.378, -2.498, 12.981], [-1.064, 6.832, 13.252], [-1.067, 3.222, 13.256], [-4.456, 1.279, 13.255], [-3.371, 2.363, 15.539], [-0.609, 1.811, 15.534], [-2.478, -0.292, 15.551], [-6.132, 2.918, 15.543], [-4.322, -2.468, 15.537], [-1.567, 4.566, 15.564], [-5.276, 0.162, 15.568], [-4.628, 3.467, 17.842], [-5.565, -1.398, 17.862], [-0.911, 0.214, 17.818], [-2.782, 5.62, 17.853], [-6.484, 1.308, 17.83], [-1.821, 2.932, 17.811], [-3.72, 0.779, 17.838], [-5.857, -2.99, 20.159], [-0.309, 3.443, 20.128], [-2.137, 1.305, 20.104], [-4.013, -0.848, 20.163], [-1.192, 6.14, 20.092], [-3.085, 3.98, 20.134], [-4.93, 1.842, 20.14]]}, "structure_relaxed_in_r2scan": {"lattice_angstrom": [[0.0, 7.528, 0.0], [-6.519, -3.764, 0.0], [-0.777, -1.615, 41.825]], "species": ["Al", "Al", "Al", "Al", "Al", "Al", "Al", "Al", "Al", "Al", "Al", "Al", "Al", "Se", "Se", "Al", "Se", "Se", "Se", "Cd", "Cd", "Cd", "Se", "Se", "Se", "Cd", "Cd", "Cd", "Se", "Se", "Se", "Cd", "Cd", "Cd", "Se", "Se", "Se", "Cd", "Cd", "Cd", "Se", "Se", "Se", "Cd", "Cd", "Cd", "Se", "Se", "Se", "Cd", "Cd", "Cd", "Se", "Se", "Se", "Cd", "Cd", "Cd", "Se", "Se", "Se", "Se", "Al", "Al", "Al", "Al", "Al", "Al", "Al", "Al", "Al", "Al", "Al", "Al", "Al", "Al", "Al", "Al", "Al", "Al", "Al", "Al", "Al", "Al", "Al", "Al", "Al"], "cartesian_positions_angstrom": [[-1.624, 1.305, -19.445], [-4.536, 1.923, -19.416], [-0.79, 6.17, -19.369], [-5.412, -2.926, -19.375], [-3.53, -0.823, -19.334], [-6.386, -0.291, -19.308], [-2.569, 4.039, -19.291], [-2.889, 1.962, -17.227], [-0.14, 7.49, -17.163], [-4.885, 0.105, -17.125], [-4.028, 4.35, -17.105], [-0.841, 4.855, -16.96], [-5.041, 2.298, -15.604], [-1.418, 1.119, -15.47], [-4.407, -1.534, -15.403], [-2.016, 6.281, -15.073], [-4.41, 2.479, -13.152], [-0.007, 2.557, -12.766], [-2.098, 6.254, -12.646], [-4.408, 0.035, -11.962], [-2.191, 3.649, -11.965], [-6.406, -3.663, -11.943], [-4.328, 0.026, -9.289], [-2.207, 3.765, -9.291], [-6.499, 3.762, -9.277], [-6.521, -1.237, -8.454], [-2.168, 6.278, -8.432], [-4.35, 2.511, -8.397], [-6.519, -1.255, -5.757], [-2.173, 6.273, -5.757], [-4.346, 2.509, -5.757], [-4.346, 0.0, -4.877], [0.0, 0.0, -4.877], [-2.173, 3.764, -4.877], [-4.346, 0.0, -2.212], [0.0, 0.0, -2.212], [-2.173, 3.764, -2.212], [-6.519, -1.255, -1.332], [-2.173, 6.273, -1.332], [-4.346, 2.509, -1.332], [-6.519, -1.255, 1.332], [-2.173, 6.273, 1.332], [-4.346, 2.509, 1.332], [-4.346, 0.0, 2.212], [0.0, 0.0, 2.212], [-2.173, 3.764, 2.212], [-4.346, 0.0, 4.877], [0.0, 0.0, 4.877], [-2.173, 3.764, 4.877], [-6.519, -1.255, 5.757], [-2.173, 6.273, 5.757], [-4.346, 2.509, 5.757], [-6.51, -1.2, 8.422], [-2.125, 6.251, 8.427], [-4.39, 2.479, 8.424], [-2.202, 3.744, 9.318], [0.01, 7.57, 9.328], [-4.3, -0.026, 9.34], [-0.005, 5.008, 11.898], [-0.037, 1.148, 11.896], [-3.143, 3.164, 11.881], [-3.327, -0.53, 11.944], [-4.347, -2.523, 12.996], [-1.049, 6.837, 13.254], [-1.054, 3.18, 13.254], [-4.422, 1.319, 13.251], [-3.374, 2.377, 15.512], [-0.634, 1.773, 15.522], [-2.501, -0.312, 15.546], [-6.153, 2.879, 15.548], [-4.336, -2.497, 15.559], [-1.568, 4.556, 15.557], [-5.289, 0.149, 15.567], [-4.626, 3.446, 17.834], [-5.578, -1.409, 17.852], [-0.942, 0.197, 17.8], [-2.804, 5.615, 17.862], [-6.49, 1.306, 17.838], [-1.832, 2.915, 17.805], [-3.733, 0.754, 17.848], [-5.896, -2.993, 20.188], [-0.323, 3.47, 20.114], [-2.158, 1.337, 20.115], [-4.042, -0.814, 20.16], [-1.214, 6.15, 20.1], [-3.106, 4.006, 20.134], [-4.943, 1.854, 20.134]]}}, {"contact_face": "(111)", "contact_strains_percent": [2.6, 2.6], "area_angstrom2": 65.4, "formula": "Al47Cd28Se35", "electron_barrier_eV": -0.3, "hole_barrier_eV": 1.72, "interface_energy_J_per_m2": 0.46, "rough_electron_barrier_at_the_opposite_face_eV": -0.2, "depth_of_the_deepest_atom_whose_bonding_differs_from_the_bulks_angstrom": 3.5, "k_mesh": [4, 4, 1], "largest_force_eV_per_angstrom": 0.088, "relaxation_settled": true, "thickest_mixed_layer_angstrom": 0.7, "contact_atoms": 47, "contact_atoms_over_3.6_angstrom_from_the_semiconductors": 30, "structure_from_the_learned_potential": {"lattice_angstrom": [[8.692, 0.0, 0.0], [-4.346, 7.528, 0.0], [-0.765, 0.688, 40.097]], "species": ["Al", "Al", "Al", "Al", "Al", "Al", "Al", "Al", "Al", "Se", "Al", "Al", "Se", "Al", "Al", "Al", "Se", "Se", "Se", "Se", "Cd", "Cd", "Cd", "Cd", "Se", "Se", "Se", "Se", "Cd", "Cd", "Cd", "Cd", "Se", "Se", "Se", "Se", "Cd", "Cd", "Cd", "Cd", "Se", "Se", "Se", "Se", "Cd", "Cd", "Cd", "Cd", "Se", "Se", "Se", "Se", "Cd", "Cd", "Cd", "Cd", "Se", "Se", "Se", "Se", "Cd", "Cd", "Cd", "Cd", "Se", "Se", "Se", "Se", "Cd", "Cd", "Cd", "Cd", "Se", "Se", "Se", "Se", "Se", "Al", "Al", "Al", "Al", "Al", "Al", "Al", "Al", "Al", "Al", "Al", "Al", "Al", "Al", "Al", "Al", "Al", "Al", "Al", "Al", "Al", "Al", "Al", "Al", "Al", "Al", "Al", "Al", "Al", "Al", "Al", "Al", "Al"], "cartesian_positions_angstrom": [[-0.683, 1.776, -17.871], [4.896, 1.851, -17.868], [-0.911, 6.83, -17.896], [3.637, 4.415, -17.847], [2.179, 6.909, -17.838], [-2.103, 4.377, -17.81], [2.077, 2.02, -17.853], [0.785, 4.498, -17.771], [-3.669, 6.937, -17.715], [7.119, 2.815, -15.826], [4.853, 0.123, -15.856], [2.123, 0.165, -15.521], [4.128, 4.844, -15.455], [0.828, 2.922, -15.191], [3.681, 2.41, -15.171], [1.765, 5.455, -15.112], [-2.19, 6.425, -13.189], [0.121, 2.532, -12.771], [4.355, 2.477, -12.749], [2.118, 6.186, -12.711], [-2.117, 3.887, -12.152], [4.364, 7.486, -11.982], [-0.088, 7.466, -11.902], [2.25, 3.728, -11.686], [-2.171, 3.803, -9.444], [4.34, 7.531, -9.337], [-0.027, 7.524, -9.278], [2.182, 3.753, -9.107], [2.17, 6.309, -8.396], [4.423, 2.512, -8.398], [-2.199, 6.259, -8.388], [-0.068, 2.51, -8.404], [2.173, 6.273, -5.757], [4.346, 2.509, -5.757], [-2.173, 6.273, -5.757], [0.0, 2.509, -5.757], [0.0, 0.0, -4.877], [6.519, 3.764, -4.877], [0.0, 7.528, -4.877], [2.173, 3.764, -4.877], [0.0, 0.0, -2.212], [6.519, 3.764, -2.212], [0.0, 7.528, -2.212], [2.173, 3.764, -2.212], [2.173, 6.273, -1.332], [4.346, 2.509, -1.332], [-2.173, 6.273, -1.332], [0.0, 2.509, -1.332], [2.173, 6.273, 1.332], [4.346, 2.509, 1.332], [-2.173, 6.273, 1.332], [0.0, 2.509, 1.332], [0.0, 0.0, 2.212], [6.519, 3.764, 2.212], [0.0, 7.528, 2.212], [2.173, 3.764, 2.212], [0.0, 0.0, 4.877], [6.519, 3.764, 4.877], [0.0, 7.528, 4.877], [2.173, 3.764, 4.877], [2.173, 6.273, 5.757], [4.346, 2.509, 5.757], [-2.173, 6.273, 5.757], [0.0, 2.509, 5.757], [2.256, 6.275, 8.414], [4.341, 2.405, 8.475], [-2.269, 6.274, 8.414], [-0.007, 2.674, 8.469], [-0.006, 0.174, 9.25], [4.339, -0.149, 9.204], [2.252, 3.782, 9.328], [6.429, 3.782, 9.336], [6.979, 0.704, 11.689], [1.68, 0.701, 11.711], [-0.018, 6.292, 11.797], [6.123, 4.154, 11.984], [2.533, 4.151, 11.982], [-0.016, 4.049, 12.782], [2.039, 6.365, 13.175], [-2.064, 6.359, 13.19], [5.642, 2.093, 13.279], [3.015, 2.1, 13.285], [-0.026, 1.51, 13.288], [-0.026, 5.051, 15.363], [1.459, 2.614, 15.468], [7.191, 2.613, 15.459], [-2.932, 5.085, 15.467], [2.882, 5.085, 15.464], [5.72, 0.094, 15.49], [2.928, 0.09, 15.502], [8.669, 0.012, 15.464], [4.336, 2.674, 15.615], [-0.03, 3.451, 17.71], [-1.469, 5.918, 17.695], [5.804, 3.434, 17.816], [1.413, 0.911, 17.682], [4.306, 5.908, 17.722], [2.857, 3.427, 17.785], [7.217, 0.927, 17.685], [1.42, 5.941, 17.695], [4.321, 0.915, 17.78], [-1.448, 4.256, 20.068], [-2.94, 6.768, 19.914], [4.344, 4.275, 20.03], [-0.002, 1.726, 19.939], [2.904, 6.769, 19.973], [1.403, 4.288, 19.957], [5.76, 1.752, 20.023], [-0.01, 6.772, 19.989], [2.832, 1.748, 19.985]]}, "structure_relaxed_in_r2scan": {"lattice_angstrom": [[8.692, 0.0, 0.0], [-4.346, 7.528, 0.0], [-0.784, 0.712, 40.031]], "species": ["Al", "Al", "Al", "Al", "Al", "Al", "Al", "Al", "Al", "Se", "Al", "Al", "Se", "Al", "Al", "Al", "Se", "Se", "Se", "Se", "Cd", "Cd", "Cd", "Cd", "Se", "Se", "Se", "Se", "Cd", "Cd", "Cd", "Cd", "Se", "Se", "Se", "Se", "Cd", "Cd", "Cd", "Cd", "Se", "Se", "Se", "Se", "Cd", "Cd", "Cd", "Cd", "Se", "Se", "Se", "Se", "Cd", "Cd", "Cd", "Cd", "Se", "Se", "Se", "Se", "Cd", "Cd", "Cd", "Cd", "Se", "Se", "Se", "Se", "Cd", "Cd", "Cd", "Cd", "Se", "Se", "Se", "Se", "Se", "Al", "Al", "Al", "Al", "Al", "Al", "Al", "Al", "Al", "Al", "Al", "Al", "Al", "Al", "Al", "Al", "Al", "Al", "Al", "Al", "Al", "Al", "Al", "Al", "Al", "Al", "Al", "Al", "Al", "Al", "Al", "Al", "Al"], "cartesian_positions_angstrom": [[-0.675, 1.826, -17.844], [4.894, 1.838, -17.864], [-0.868, 6.845, -17.896], [3.629, 4.44, -17.812], [2.182, 6.934, -17.835], [-2.096, 4.405, -17.821], [2.112, 1.985, -17.818], [0.804, 4.485, -17.814], [-3.628, 6.986, -17.762], [7.115, 2.883, -15.813], [4.838, 0.124, -15.829], [2.116, 0.155, -15.537], [4.147, 4.805, -15.428], [0.843, 2.916, -15.194], [3.656, 2.402, -15.165], [1.788, 5.412, -15.153], [-2.194, 6.399, -13.146], [0.109, 2.51, -12.772], [4.333, 2.479, -12.734], [2.104, 6.2, -12.732], [-2.124, 3.866, -12.189], [4.35, 7.474, -12.004], [-0.094, 7.47, -11.917], [2.221, 3.744, -11.718], [-2.173, 3.796, -9.438], [4.338, 7.529, -9.329], [-0.029, 7.523, -9.266], [2.176, 3.752, -9.113], [2.167, 6.307, -8.418], [4.418, 2.516, -8.423], [-2.206, 6.252, -8.412], [-0.074, 2.51, -8.429], [2.173, 6.273, -5.757], [4.346, 2.509, -5.757], [-2.173, 6.273, -5.757], [0.0, 2.509, -5.757], [0.0, 0.0, -4.877], [6.519, 3.764, -4.877], [0.0, 7.528, -4.877], [2.173, 3.764, -4.877], [0.0, 0.0, -2.212], [6.519, 3.764, -2.212], [0.0, 7.528, -2.212], [2.173, 3.764, -2.212], [2.173, 6.273, -1.332], [4.346, 2.509, -1.332], [-2.173, 6.273, -1.332], [0.0, 2.509, -1.332], [2.173, 6.273, 1.332], [4.346, 2.509, 1.332], [-2.173, 6.273, 1.332], [0.0, 2.509, 1.332], [0.0, 0.0, 2.212], [6.519, 3.764, 2.212], [0.0, 7.528, 2.212], [2.173, 3.764, 2.212], [0.0, 0.0, 4.877], [6.519, 3.764, 4.877], [0.0, 7.528, 4.877], [2.173, 3.764, 4.877], [2.173, 6.273, 5.757], [4.346, 2.509, 5.757], [-2.173, 6.273, 5.757], [0.0, 2.509, 5.757], [2.272, 6.276, 8.394], [4.335, 2.388, 8.453], [-2.269, 6.274, 8.394], [-0.012, 2.664, 8.445], [0.004, 0.172, 9.313], [4.348, -0.167, 9.226], [2.244, 3.78, 9.322], [6.426, 3.778, 9.326], [6.982, 0.673, 11.734], [1.679, 0.664, 11.729], [-0.007, 6.274, 11.774], [6.133, 4.126, 11.968], [2.531, 4.135, 11.964], [-0.021, 4.038, 12.848], [2.004, 6.306, 13.181], [-2.019, 6.305, 13.17], [5.645, 2.081, 13.301], [2.995, 2.098, 13.299], [-0.017, 1.487, 13.305], [-0.002, 5.112, 15.355], [1.444, 2.597, 15.481], [7.214, 2.61, 15.462], [-2.898, 5.1, 15.467], [2.887, 5.08, 15.468], [5.74, 0.113, 15.51], [2.912, 0.103, 15.517], [8.675, 0.01, 15.488], [4.344, 2.66, 15.627], [-0.026, 3.456, 17.684], [-1.464, 5.936, 17.69], [5.795, 3.439, 17.799], [1.406, 0.916, 17.68], [4.304, 5.918, 17.72], [2.864, 3.446, 17.764], [7.224, 0.935, 17.695], [1.42, 5.939, 17.681], [4.33, 0.924, 17.755], [-1.449, 4.287, 20.012], [-2.963, 6.79, 19.909], [4.338, 4.3, 20.011], [-0.014, 1.779, 19.921], [2.887, 6.795, 19.943], [1.412, 4.287, 19.944], [5.752, 1.757, 19.998], [-0.022, 6.776, 19.946], [2.829, 1.766, 19.941]]}}], "notes_on_the_results": {"notes": ["in cells 1 and 2 the two interfaces together are rich in the semiconductor's anions, as the search could choose among a face's endings and add atoms; a real contact with fewer to draw on could have another barrier", "at electron barriers under 0.16 eV the Fermi level is inside r²SCAN's own conduction band, whose electrons may hold the barrier up", "the search could add or remove atoms at the chemical potentials given, as if from a reservoir, and the interface energy includes what that gained; had the two crystals been their only source, with pure elements left over, the same cells would give 1.01 J/m², or less if those elements reacted in turn", "the calculated gap is 0.2 to 0.4 eV narrower than the measured one"]}, "run_times": ["structure search with the learned potential PET-MAD, 2 runs (87 to 110 atoms): 401 to 550 s each on 16 vCPUs (AMD EPYC, Intel Xeon).", "r²SCAN relaxation in our DFT code, 2 runs (87 to 110 atoms): 57 to 81 s each on 16 vCPUs (AMD EPYC).", "r²SCAN single point in our DFT code (87 atoms): 225 s on 16 vCPUs (AMD EPYC).", "r²SCAN single point in our DFT code (110 atoms): 163 s on 16 vCPUs (AMD EPYC)."]}